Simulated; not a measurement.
{"formula": "K2ZnMnCl6", "space_group": "R-3", "property": "effective masses", "method": {"name": "r²SCAN+U without spin–orbit coupling or phonons, as the bare bands' conductivity masses, averaged over each edge's carriers at 300 K", "program": "The DFT code and BoltzTraP2 26.3.1", "known_error": "We have no test on magnets, whose masses depend strongly on the functional and the U."}, "notes": ["A carrier's mass is the harmonic mean over directions.", "The distance to the next band is the least at one k-point, among the states within 0.1 eV of the edge.", "The masses are averaged over magnetic domains.", "The moments are held in their order, which a real crystal may have lost at 300 K. Another order, even of nearly the same energy, can halve or double a heavy mass.", "These masses can depend strongly on the U, and with the same U two codes differed by a quarter in one of our tests. Real carriers in such a crystal may hop as small polarons, which are left out.", "The remaining notes are on the crystal's structure and ground state.", "In our tests on five chlorides and bromides, the gap in r²SCAN with a U was up to 1.5 eV too narrow.", "r²SCAN+U can choose the wrong magnetic order, or give one to a crystal that really has none."], "values": {"electron_mass_mₑ": 0.43, "electron_masses_by_direction_mₑ": {"in the ab plane": 0.46, "along c": 0.4}, "electron_density_of_states_mass_mₑ": 0.43, "effective_density_of_conduction_states_at_300_K_per_cm3": 7e+18, "distance_to_the_next_conduction_band_of_its_spin_eV": 0.92, "hole_mass_mₑ": 0.86, "hole_masses_by_direction_mₑ": {"in the ab plane": 0.89, "along c": 0.81}, "hole_density_of_states_mass_mₑ": 1.8, "effective_density_of_valence_states_at_300_K_per_cm3": 6.1e+19, "distance_to_the_next_valence_band_of_its_spin_eV": 0.38}, "structure": {"cell": {"a": 7.03, "c": 16.955}, "sites": [["K", "6c", 0, 0, 0.2495], ["Zn", "3a", 0, 0, 0], ["Mn", "3b", 0, 0, 0.5], ["Cl", "18f", 0.0053, 0.4506, 0.749]], "relaxed_in": "r²SCAN+U (U = 1.7 eV on Mn)", "starting_structure": "a calculated one from the Alexandria database"}, "ground_state": {"method": "r²SCAN+U", "program": "dft", "energy_above_hull_meV_per_atom": 37, "magnetic_order": "antiferromagnetic"}, "notes_on_the_results": {"notes": ["The magnetic cell is twice as large as the crystal's primitive cell. That folds the bands, so the next band can be the same one, brought from another wavevector."]}, "run_times": {"this_property": ["r²SCAN+U single point with band energies, 7 runs (20 atoms, 108 k-points, spin-polarised): from 40 s (bands at 1 k-point) to 1.9 min (bands at 287 k-points) on 16 vCPUs (Intel Xeon), summing to 8.7 min.", "BoltzTraP2, band interpolation and Boltzmann transport (20 atoms, 6 bands, 670 irreducible k-points): 23 s on 4 vCPUs (Intel Xeon).", "Together these used 2.3 vCPU-hours."]}}